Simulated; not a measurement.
{"formula": "Y3BiO7", "space_group": "P-1", "property": "lattice thermal conductivity", "of": {"temperature_K": 600}, "method": {"name": "the phonons' Boltzmann equation with three-phonon, four-phonon and isotope scattering, and wave-like tunnelling between branches, on forces from r²SCAN", "program": "The DFT code, phono3py 4.13 and FourPhonon 1.3, with our own scripts for the force constants", "known_error": "In our test of r²SCAN near 300 K on 7 crystals with such strongly damped phonons, it was typically a factor of 1.4 from the measured value, and mostly too low."}, "notes": ["The crystal is taken as perfectly ordered, and any mixing of its elements on one kind of site, as in a solid solution, would usually lower the conductivity, and greatly if their masses differ widely.", "The conductivity is a mean over directions, for the perfect lattice as it is at 0 K, whether or not that survives to this temperature.", "The force constants were fitted to the forces in 142 randomly displaced supercells, with Born charges found by perturbation theory with r²SCAN.", "The strongest bonds set the cubic forces' share, which says little of a loosely held atom.", "The carriers' medians are weighted by the heat that each mode carries, and that of the free path needn't be the product of the other two. These medians follow whichever modes still carry the heat, so more scattering can raise them.", "Branches are counted from the lowest at each wavevector.", "The phonons' mesh has 343 wavevectors, and a listed mode's share of the heat is that of all its equivalent wavevectors together. The modes nearest Γ also stand for the longer waves that the mesh misses, so their shares, and those of the lowest frequencies, depend on the mesh. The four-phonon rates are sampled at random, so the lifetime and share of a mode that is scattered mostly that way can be far off.", "Tunnelling between branches is in the conductivity, and is left out of the shares of the heat and of the medians.", "The grains' walls are taken to scatter every phonon. The values by axis within one grain have the bulk crystal's tunnelling.", "An element's sites are numbered in the order in which the structure lists them.", "Wavevectors q are in the reciprocal axes of the conventional cell.", "The vibrations are calculated without spin–orbit coupling, which can shift them with such heavy atoms.", "The remaining notes are on the crystal's structure and ground state.", "The gap in r²SCAN is typically 20 to 30% too narrow, by our tests."], "caution": "Some of these results are doubtful; see the notes after them.", "structure": {"cell": {"a": 6.497, "b": 6.488, "c": 7.643, "alpha": 73.1, "beta": 89.69, "gamma": 81.3}, "sites": [["Y", "2i", 0.2651, 0.4768, 0.3869], ["Y", "2i", 0.271, 0.4629, 0.8827], ["Y", "2i", 0.462, 0.9944, 0.2516], ["Bi", "1a", 0, 0, 0], ["Bi", "1b", 0, 0, 0.5], ["O", "2i", 0.0672, 0.6517, 0.6206], ["O", "2i", 0.0741, 0.6708, 0.0366], ["O", "2i", 0.1209, 0.9013, 0.2754], ["O", "2i", 0.2964, 0.0712, 0.5145], ["O", "2i", 0.2996, 0.0759, 0.9517], ["O", "2i", 0.4436, 0.3515, 0.1671], ["O", "2i", 0.4545, 0.3624, 0.6555]], "relaxed_in": "r²SCAN", "starting_structure": "a guess, made by putting other elements into another crystal's structure, and relaxing or resizing it with learned potentials"}, "values": {"conductivity_W_per_m_K": 1.9, "conductivity_by_axis_W_per_m_K": {"a": 1.9, "b": 1.9, "c": 2.1}, "principal_conductivities_W_per_m_K": [1.7, 2.0, 2.1], "isotopically_pure_conductivity_W_per_m_K": 1.9, "conductivity_in_100_nm_grains_W_per_m_K": 1.6, "conductivity_by_axis_within_one_100_nm_grain_W_per_m_K": {"a": 1.6, "b": 1.7, "c": 1.8}, "frequency_below_which_heat_is_carried_in_100_nm_grains_cm-1": {"50%": 58, "90%": 311}, "percent_of_heat_by_the_lowest_three_branches_in_100_nm_grains": 71, "lattice_thermal_diffusivity_mm2_per_s": 0.68, "isochoric_heat_capacity_MJ_per_m3_K": 2.82, "heat_carriers": {"median_free_path_nm": 22, "median_speed_km_per_s": 3.2, "median_lifetime_ps": 5.6, "percent_of_heat_capacity_that_carries_half_the_heat": 0.3}, "frequency_below_which_heat_is_carried_cm-1": {"50%": 50, "90%": 217}, "percent_of_heat_by_frequency_cm-1": {"0 to 50": 50, "50 to 100": 31, "100 to 150": 6, "150 to 200": 3, "200 to 250": 2, "250 to 300": 1, "300 to 350": 1, "350 to 400": 1, "400 to 450": 1, "over 450": 4}, "percent_of_heat_by_branch": {"1": 18, "2": 41, "3": 19, "4": 3, "5": 2, "6": 1, "7 to 66": 17}, "modes_that_carry_the_most_heat": [{"branch": 2, "at": "q = (0, 0, 1/7)", "equivalent_wavevectors": 2, "frequency_cm-1": 23, "speed_km_per_s": 3.5, "lifetime_ps": 44, "percent_of_heat": 5.6}, {"branch": 2, "at": "q = (1/7, 1/7, 0)", "equivalent_wavevectors": 2, "frequency_cm-1": 35, "speed_km_per_s": 3.4, "lifetime_ps": 29, "percent_of_heat": 3.8}, {"branch": 3, "at": "q = (1/7, 0, 0)", "equivalent_wavevectors": 2, "frequency_cm-1": 47, "speed_km_per_s": 6.2, "lifetime_ps": 7.3, "percent_of_heat": 3.5}, {"branch": 2, "at": "q = (1/7, 0, 1/7)", "equivalent_wavevectors": 2, "frequency_cm-1": 36, "speed_km_per_s": 3.4, "lifetime_ps": 23, "percent_of_heat": 2.6}, {"branch": 3, "at": "q = (0, 0, 1/7)", "equivalent_wavevectors": 2, "frequency_cm-1": 40, "speed_km_per_s": 6.0, "lifetime_ps": 6.8, "percent_of_heat": 2.5}, {"branch": 3, "at": "q = (0, 1/7, 0)", "equivalent_wavevectors": 2, "frequency_cm-1": 47, "speed_km_per_s": 5.9, "lifetime_ps": 5.8, "percent_of_heat": 2.5}, {"branch": 2, "at": "q = (0, 1/7, 0)", "equivalent_wavevectors": 2, "frequency_cm-1": 27, "speed_km_per_s": 3.4, "lifetime_ps": 17, "percent_of_heat": 2.3}, {"branch": 1, "at": "q = (0, 1/7, 1/7)", "equivalent_wavevectors": 2, "frequency_cm-1": 29, "speed_km_per_s": 3.4, "lifetime_ps": 16, "percent_of_heat": 2.1}], "heat_capacity_weighted_anharmonic_linewidth_percent_of_frequency": 7.2, "cubic_forces_at_classical_thermal_displacements_percent_of_harmonic": 21, "four_phonon_percent_of_heat_carrying_phonons_scattering": 19, "tunnelling_percent_of_conductivity": 37}, "ground_state": {"method": "r²SCAN", "program": "dft", "energy_above_hull_meV_per_atom": 0, "magnetic_order": "none"}, "notes_on_the_results": {"notes": ["The direction of the lowest principal value lies 38° from the normal to a and c.", "The conductivity would be 18% higher without four-phonon scattering, and unchanged in the relaxation-time approximation.", "Our own correction for the longest sound waves, which phono3py's mesh samples poorly, gives 12% of the conductivity.", "Tunnelling isn't calculated again for the mean values without four-phonon scattering, with one isotope of each element and in grains, but is held at 0.70 W/(m K).", "By the fitted force constants, the lowest optical mode at Γ is 79 cm⁻¹, with 44% of its kinetic energy on Y (37% on Y1), 34% on Bi (21% on Bi1 and 13% on Bi2) and 22% on O (11% on O2); and the lowest mode of the waves that double the cell, at q = (1/2, 1/2, 1/2), is 42 cm⁻¹, with 51% of its kinetic energy on Y (36% on Y1), 36% on O (17% on O2) and 13% on Bi (13% on Bi2).", "At 600 K its phonons are strongly damped. Heat then also shifts their frequencies, which is left out, and can change the value by a third or more.", "A separate calculation of its harmonic spectrum, by frozen waves, found no imaginary mode at its own wavevectors.", "The remaining notes are on the crystal's structure and ground state.", "Learned potentials relaxed some other structures of this formula and put them higher, and DFT didn't calculate them, so one may still be lower."]}, "run_times": {"this_property": ["Drawing of randomly displaced supercells: 5 s on 4 vCPUs (AMD EPYC).", "r²SCAN single point, 122 runs: from 8 s (88 atoms, 4 k-points) to 36 s (110 atoms, 2×2×2 k-mesh) on 16 vCPUs, summing to 34 min.", "r²SCAN single point, 24 runs (66 atoms, 4 k-points): 22 to 33 s each on 4 vCPUs (AMD EPYC), summing to 11 min.", "r²SCAN DFPT permittivity and Born charges with their ground state (22 atoms, 60 k-points, further k-points of its own for the field's response): 56 s on 16 vCPUs (AMD EPYC).", "phono3py and FourPhonon, phonon Boltzmann transport with three-phonon scattering and randomly sampled four-phonon processes, after a fit of force constants to given forces (22 atoms, 343 three-phonon q-points): 20 min on 16 vCPUs (AMD EPYC).", "Together these used 15 vCPU-hours."]}}